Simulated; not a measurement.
{"property": "core-level binding energies and their shifts (XPS)", "surface": "bare Ru(0001)", "species": "Pt(MeCp)Me3 (trimethyl(methylcyclopentadienyl)platinum), adsorbed whole. Its Pt is bonded to 3 Ru of the surface; 2 of its C are each bonded to 2 Ru of the surface; 3 of its H are each bonded to 1 Ru of the surface. Within the adsorbate 4 Pt–C bonds opened.", "structure_from": "r²SCAN+rVV10 in our DFT code relaxed it, after a search with a learned potential. It's the lowest structure found in which the adsorbate stays whole, but the search also met a lower product of a reaction. In that functional it lies at -2.68 eV from the clean slab and the free adsorbate.", "series": ["Core levels after adsorption of Pt(MeCp)Me3 on the close-packed faces of bare metals, changing the metal", "Core levels after adsorption of Pt(MeCp)Me3 on the metals, nitrides and oxides that meet in selective deposition, changing the surface", "Core levels after adsorption of Pt(MeCp)Me3 on Ru(0001), changing how the surface is ended"], "slab": "The slab was cut from the bulk crystal, with 4 atomic layers. The lowest 2 are held at the bulk's places. Here its cell has 64 Ru, Pt, 9 C and 16 H in all, on 1.01 nm², which makes 0.99 of the added species per nm².", "definition": "A binding energy is the energy that takes one electron out of that atom's core shell, with the other electrons relaxed and the nuclei held, as in the main line of an X-ray photoelectron spectrum (XPS). It counts from the Fermi level. For a shift from a gas, the clean face's work function is added. A shift is this line less the other, so that a positive one is a higher binding energy. Its initial-state part is the change in the depth of the shell's Kohn–Sham level without a hole, and its final-state part is the rest, which is negative where the hole is better screened. Satellites, multiplets and vibrations are left out.", "method": "Plane-wave PAW DFT in VASP 6.6.1, in r²SCAN, RPBE and PBEsol, all on that one structure, with a cutoff of 450 eV, real-space projectors, Gaussian smearing of 0.15 eV, a shifted 3×3 mesh, and the Coulomb kernel cut off across the vacuum. The PAW files are Ru, Pt, C and H. Each energy is the difference of two self-consistent total energies, with and without the hole (ΔSCF). The hole is spherical and has no spin, and the rest of the core is frozen. The runs have no spin. The electron goes to the Fermi level. Our own classical correction, for a charge and its mirror image with the calculated dipole, takes out the repulsion of the hole's periodic images. Charges are Bader's, from critic2, and count the hole's own. They're only a rough guide to a shift, since a hole makes its atom's basin swell, and the border between two atoms of one element moves easily. So a species' gain of Bader electrons overstates what the hole draws from the slab, most of all where its atom is bonded to the surface. A bond here is a distance within about 0.4 Å of the sum of two covalent radii.", "scale": "The calculation gives only differences, so each functional is made to match one measured line of each element, which no shift depends on: Pt 4f7/2 at 71.07 eV from the Fermi level in platinum (as given by NIST Technical Note 1289); C 1s at 290.84 eV in CH4 gas (as given by Wang and Chong, 2025); Ru 3d5/2 at 280 eV from the Fermi level in ruthenium (as given by the X-Ray Data Booklet).", "known_errors": "Our lab check was on faces of metals, clean and with atoms or small molecules. r²SCAN missed 19 measured shifts of the substrate's own top atoms by 0.07 eV on average, or 20% of their mean size (RPBE by 0.06 eV and PBEsol by 0.06 eV), and by 0.1 at most, and had the right sign in 15 of the 15 of 0.2 eV or more. It missed 34 binding energies by 0.20 eV on average, or 0.05% (RPBE by 0.26 eV and PBEsol by 0.27 eV), and by 0.7 at most. In a change of those from one species or surface to another it missed by 0.29 eV, or 23% of the changes' mean size. That met our own marks. It had no case like this one, with such a species on this sort of substrate, so these values' errors may be larger. A transition metal's own line in a compound is less sure: r²SCAN missed 6 measured shifts of Ti, Cr, Fe and Co between gases by 0.45 eV on average, or 18% (HSE06 by 0.30 eV). The scale of Pt is set in a metallic crystal, and carries over to other materials less well. On such scales r²SCAN's binding energies of gases were off from measurements by -0.1 to +0.1 eV for Sn, -1.2 to -0.3 eV for Ti, -1.1 to -0.3 eV for Cr, +0.3 to +0.4 eV for Fe and +0.2 to +0.9 eV for Co (at most 0.3%), and no other element was tested. A distance between such a line and another element's has that error too, and shifts between like compounds should be surer. On the molecules by which we chose the PAW files, r²SCAN's shifts differed on average from those of all-electron PySCF, whose whole core relaxes, by 0.03 eV for Pt (2%; 3 molecules; 0.05 eV in the final-state part alone), 0.05 eV for C (1%; 10 molecules; 0.03 eV in the final-state part alone) and 0.34 eV for Ru (5%; 3 molecules; 0.07 eV in the final-state part alone). In tests on Al, Cu or Ru, a line moved by 0.02 eV on average and 0.07 at most with the holes twice as far apart, at the same coverage (6 holes, in PBEsol); by 0.01 eV on average and 0.02 at most with a finer k-mesh (6 holes, in PBEsol); by 0.04 eV on average and 0.14 at most with a cutoff of 600 eV and exact projectors (6 holes, in r²SCAN). At the top of a tall species the holes' distance moved one by 0.11 eV. No thicker slab of a metal was tested. No shift of a surface species from a free molecule was checked against measurements, and such a one also has the error of the face's vacuum level. The lines are for this coverage, and include the field of the species in the other cells. In three PBEsol tests outside metals, a quarter of the coverage moved a line by 0.14 to 0.37 eV, or 14 to 27% of the species' change to the vacuum level. A line also depends on its structure: bonds 0.02 Å shorter moved one molecule's Hf 4f by 0.22 eV.", "doubts_on_the_structure": ["It counts as whole, but has 4 Pt–C bonds stretched by over 18%, and so has gone part of the way to a reaction."], "substrate": {"about": "Its own lines are of a hole in a supercell of 96 atoms of the bulk crystal, at the slab's calculated lattice. The scales' crystals have lattices of their own, so even a pure metal's line can differ a little from the one that sets its scale.", "binding_energy_eV": {"Ru 3d5/2": {"r²SCAN": 279.99, "RPBE": 280.0, "PBEsol": 279.99}}, "clean_face's_work_function_eV": {"r²SCAN": 5.05, "RPBE": 4.87, "PBEsol": 5.17}, "work_function_with_the_species_in_r²SCAN_eV": 3.96}, "lines": [{"line": "Pt 4f7/2", "atom": "Pt1", "which_is": "Pt in Pt(MeCp)Me3, bonded to 4 C, and to 3 Ru of the surface", "atoms_like_it_with_itself": 1, "bond_lengths_ang": {"C": [2.11, 2.12, 2.16, 2.21], "surface Ru": [2.66, 2.71, 2.86]}, "height_over_the_clean_face's_outermost_heavy_atom_ang": 2.3, "binding_energy_eV": {"r²SCAN": 72.32, "RPBE": 72.19, "PBEsol": 72.11}, "shifts": [{"from": "free Pt(MeCp)Me3's Pt bonded to 8 C", "eV": {"r²SCAN": -1.63, "RPBE": -1.67, "PBEsol": -1.42}, "initial-state_part_in_r²SCAN_eV": 1.09, "final-state_part_in_r²SCAN_eV": -2.72}], "in_r²SCAN": {"bader_charge_without_and_with_the_hole_e": [0.2, 0.2], "species'_gain_of_bader_electrons_with_the_hole": 0.82, "correction_for_the_hole's_images_already_included_eV": 0.0}}, {"line": "C 1s", "atom": "C2", "which_is": "C in Pt(MeCp)Me3, bonded to H and 2 C, and to 2 Ru of the surface", "atoms_like_it_with_itself": 2, "bond_lengths_ang": {"H": [1.14], "C": [1.45, 1.47], "surface Ru": [2.2, 2.44]}, "height_over_the_clean_face's_outermost_heavy_atom_ang": 1.9, "binding_energy_eV": {"r²SCAN": 284.31, "RPBE": 284.35, "PBEsol": 284.47}, "shifts": [{"from": "free Pt(MeCp)Me3's C bonded to H, 2 C and Pt (the one at 290.01 eV in r²SCAN, 1.42, 1.43 and 2.33 Å from its heavy neighbours)", "eV": {"r²SCAN": -0.65, "RPBE": -0.74, "PBEsol": -0.5}, "initial-state_part_in_r²SCAN_eV": 1.79, "final-state_part_in_r²SCAN_eV": -2.44}], "in_r²SCAN": {"bader_charge_without_and_with_the_hole_e": [-0.24, -1.17], "species'_gain_of_bader_electrons_with_the_hole": 0.84, "range_of_the_like_atoms'_initial-state_shifts_from_this_one_eV": [0.0, 0.18], "correction_for_the_hole's_images_already_included_eV": 0.0}}, {"line": "C 1s", "atom": "C3", "which_is": "C in Pt(MeCp)Me3, bonded to 3 H and Pt", "atoms_like_it_with_itself": 3, "bond_lengths_ang": {"H": [1.09, 1.09, 1.1], "Pt": [2.12]}, "height_over_the_clean_face's_outermost_heavy_atom_ang": 2.7, "binding_energy_eV": {"r²SCAN": 283.26, "RPBE": 283.31, "PBEsol": 283.33}, "shifts": [{"from": "free Pt(MeCp)Me3's C bonded to 3 H and Pt", "eV": {"r²SCAN": -0.97, "RPBE": -1.08, "PBEsol": -0.87}, "initial-state_part_in_r²SCAN_eV": 1.45, "final-state_part_in_r²SCAN_eV": -2.42}], "in_r²SCAN": {"bader_charge_without_and_with_the_hole_e": [-0.23, -1.11], "species'_gain_of_bader_electrons_with_the_hole": 0.67, "range_of_the_like_atoms'_initial-state_shifts_from_this_one_eV": [-0.19, 0.2], "correction_for_the_hole's_images_already_included_eV": -0.01}}, {"line": "C 1s", "atom": "C4", "which_is": "C in Pt(MeCp)Me3, bonded to H, 2 C and Pt", "atoms_like_it_with_itself": 1, "bond_lengths_ang": {"H": [1.09], "C": [1.47, 1.5], "Pt": [2.21]}, "height_over_the_clean_face's_outermost_heavy_atom_ang": 2.9, "binding_energy_eV": {"r²SCAN": 283.82, "RPBE": 283.88, "PBEsol": 284.0}, "shifts": [{"from": "free Pt(MeCp)Me3's C bonded to H, 2 C and Pt (the one at 290.27 eV in r²SCAN, 1.41, 1.43 and 2.33 Å from its heavy neighbours)", "eV": {"r²SCAN": -1.4, "RPBE": -1.45, "PBEsol": -1.21}, "initial-state_part_in_r²SCAN_eV": 0.91, "final-state_part_in_r²SCAN_eV": -2.31}], "in_r²SCAN": {"bader_charge_without_and_with_the_hole_e": [-0.07, -1.06], "species'_gain_of_bader_electrons_with_the_hole": 0.79, "correction_for_the_hole's_images_already_included_eV": -0.01}}, {"line": "C 1s", "atom": "C5", "which_is": "C in Pt(MeCp)Me3, bonded to 3 C", "atoms_like_it_with_itself": 1, "bond_lengths_ang": {"C": [1.36, 1.47, 1.48]}, "height_over_the_clean_face's_outermost_heavy_atom_ang": 3.0, "binding_energy_eV": {"r²SCAN": 284.09, "RPBE": 284.06, "PBEsol": 284.19}, "shifts": [{"from": "free Pt(MeCp)Me3's C bonded to 3 C and Pt", "eV": {"r²SCAN": -1.4, "RPBE": -1.52, "PBEsol": -1.32}, "initial-state_part_in_r²SCAN_eV": 0.67, "final-state_part_in_r²SCAN_eV": -2.07}], "in_r²SCAN": {"bader_charge_without_and_with_the_hole_e": [-0.06, -1.21], "species'_gain_of_bader_electrons_with_the_hole": 0.75, "correction_for_the_hole's_images_already_included_eV": -0.02}}, {"line": "C 1s", "atom": "C6", "which_is": "C in Pt(MeCp)Me3, bonded to 3 H and C", "atoms_like_it_with_itself": 1, "bond_lengths_ang": {"H": [1.09, 1.09, 1.1], "C": [1.48]}, "height_over_the_clean_face's_outermost_heavy_atom_ang": 3.4, "binding_energy_eV": {"r²SCAN": 284.66, "RPBE": 284.65, "PBEsol": 284.58}, "shifts": [{"from": "free Pt(MeCp)Me3's C bonded to 3 H and C", "eV": {"r²SCAN": -1.1, "RPBE": -1.22, "PBEsol": -1.05}, "initial-state_part_in_r²SCAN_eV": 0.92, "final-state_part_in_r²SCAN_eV": -2.02}], "in_r²SCAN": {"bader_charge_without_and_with_the_hole_e": [-0.03, -1.14], "species'_gain_of_bader_electrons_with_the_hole": 0.61, "correction_for_the_hole's_images_already_included_eV": -0.06}}, {"line": "C 1s", "atom": "C7", "which_is": "C in Pt(MeCp)Me3, bonded to H and 2 C", "atoms_like_it_with_itself": 1, "bond_lengths_ang": {"H": [1.08], "C": [1.36, 1.47]}, "height_over_the_clean_face's_outermost_heavy_atom_ang": 3.5, "binding_energy_eV": {"r²SCAN": 283.55, "RPBE": 283.55, "PBEsol": 283.64}, "shifts": [{"from": "free Pt(MeCp)Me3's C bonded to H, 2 C and Pt (the one at 289.97 eV in r²SCAN, 1.43, 1.43 and 2.33 Å from its heavy neighbours)", "eV": {"r²SCAN": -1.37, "RPBE": -1.49, "PBEsol": -1.28}, "initial-state_part_in_r²SCAN_eV": 0.77, "final-state_part_in_r²SCAN_eV": -2.14}], "in_r²SCAN": {"bader_charge_without_and_with_the_hole_e": [0.03, -1.22], "species'_gain_of_bader_electrons_with_the_hole": 0.78, "correction_for_the_hole's_images_already_included_eV": -0.03}}, {"line": "Ru 3d5/2", "atom": "Ru8", "which_is": "surface Ru bonded to H and 9 Ru, and to C of the species", "atoms_like_it_with_itself": 2, "bond_lengths_ang": {"H": [1.97], "Ru": "2.59 to 2.77", "species C": [2.44]}, "height_over_the_clean_face's_outermost_heavy_atom_ang": 0.0, "binding_energy_eV": {"r²SCAN": 279.72, "RPBE": 279.73, "PBEsol": 279.76}, "shifts": [{"from": "the substrate's own line", "eV": {"r²SCAN": -0.27, "RPBE": -0.26, "PBEsol": -0.24}, "initial-state_part_in_r²SCAN_eV": -0.24, "final-state_part_in_r²SCAN_eV": -0.03}], "in_r²SCAN": {"bader_charge_without_and_with_the_hole_e": [0.02, -0.26], "correction_for_the_hole's_images_already_included_eV": 0.0}}, {"line": "Ru 3d5/2", "atom": "Ru9", "which_is": "surface Ru bonded to H and 9 Ru", "atoms_like_it_with_itself": 1, "bond_lengths_ang": {"H": [2.0], "Ru": "2.58 to 2.74"}, "height_over_the_clean_face's_outermost_heavy_atom_ang": 0.0, "binding_energy_eV": {"r²SCAN": 279.69, "RPBE": 279.7, "PBEsol": 279.73}, "shifts": [{"from": "the substrate's own line", "eV": {"r²SCAN": -0.31, "RPBE": -0.3, "PBEsol": -0.27}, "initial-state_part_in_r²SCAN_eV": -0.26, "final-state_part_in_r²SCAN_eV": -0.05}], "in_r²SCAN": {"bader_charge_without_and_with_the_hole_e": [0.03, -0.24], "correction_for_the_hole's_images_already_included_eV": 0.0}}, {"line": "Ru 3d5/2", "atom": "Ru10", "which_is": "surface Ru bonded to 9 Ru, and to 2 C of the species", "atoms_like_it_with_itself": 1, "bond_lengths_ang": {"Ru": "2.59 to 2.78", "species C": [2.2, 2.29]}, "height_over_the_clean_face's_outermost_heavy_atom_ang": 0.1, "binding_energy_eV": {"r²SCAN": 279.74, "RPBE": 279.77, "PBEsol": 279.78}, "shifts": [{"from": "the substrate's own line", "eV": {"r²SCAN": -0.25, "RPBE": -0.23, "PBEsol": -0.21}, "initial-state_part_in_r²SCAN_eV": -0.22, "final-state_part_in_r²SCAN_eV": -0.03}], "in_r²SCAN": {"bader_charge_without_and_with_the_hole_e": [0.12, -0.17], "correction_for_the_hole's_images_already_included_eV": 0.0}}, {"line": "Ru 3d5/2", "atom": "Ru11", "which_is": "surface Ru bonded to 9 Ru, and to Pt of the species", "atoms_like_it_with_itself": 3, "bond_lengths_ang": {"Ru": "2.57 to 2.73", "species Pt": [2.71]}, "height_over_the_clean_face's_outermost_heavy_atom_ang": 0.0, "binding_energy_eV": {"r²SCAN": 279.69, "RPBE": 279.72, "PBEsol": 279.74}, "shifts": [{"from": "the substrate's own line", "eV": {"r²SCAN": -0.3, "RPBE": -0.28, "PBEsol": -0.25}, "initial-state_part_in_r²SCAN_eV": -0.24, "final-state_part_in_r²SCAN_eV": -0.06}], "in_r²SCAN": {"bader_charge_without_and_with_the_hole_e": [0.09, -0.21], "correction_for_the_hole's_images_already_included_eV": 0.0}}], "agreement_of_the_functionals": {"shifts_whose_sign_they_agree_on": 11, "shifts_whose_sign_they_disagree_on": 0, "their_mean_span": "0.15 eV, or 18% of the shifts' mean size"}, "clean_face's_top_atoms'_binding_energies_in_r²SCAN_eV": ["Ru bonded to 9 Ru, 0.0 Å deep: 279.65", "Ru bonded to 12 Ru, 2.0 Å deep: 280.16"], "structure": {"about": "In Å, with z along the outward normal. The atoms with lines are numbered, and the rest of the species and the slab's nearest atoms follow.", "cell_ang": [[10.788, 0.0, 0.0], [-5.394, 9.343, 0.0], [0.0, 0.0, 21.0]], "atoms": ["Pt1 0.00 0.00 0.00", "C2 -0.39 4.23 -0.31", "C3 0.49 -2.01 0.47", "C4 -0.60 2.04 0.62", "C5 0.62 4.06 0.73", "C6 1.60 5.11 1.12", "C7 0.47 2.81 1.26", "Ru8 -1.08 5.57 -2.22", "Ru9 -2.45 -1.45 -2.24", "Ru10 0.22 3.28 -2.19", "Ru11 0.26 -1.45 -2.27", "C -1.16 3.00 -0.39", "H 1.09 2.42 2.06", "H 2.29 5.32 0.29", "H 2.19 4.80 1.98", "H 1.09 6.05 1.35", "H -0.96 5.22 -0.29", "H -2.30 3.10 -0.34", "H -1.36 1.66 1.31", "C 2.09 0.39 0.34", "H 2.57 1.35 0.12", "H 2.79 -0.42 0.07", "H 2.00 0.35 1.44", "C -1.99 -0.61 0.31", "H -2.37 -1.53 -0.24", "H -2.77 0.16 0.25", "H -1.99 -1.01 1.33", "H 0.55 -1.82 1.56", "H -0.28 -2.76 0.29", "H 1.46 -2.39 0.15", "Ru -2.47 3.18 -2.24", "Ru -1.09 -0.69 -4.32", "Ru 1.61 -0.68 -4.31", "Ru -2.42 7.89 -2.28", "Ru -2.44 -3.02 -4.30", "Ru -3.79 -0.68 -4.31", "Ru 0.26 -3.02 -4.31", "Ru -1.09 3.99 -4.32", "Ru -2.44 6.33 -4.30", "Ru 0.26 6.33 -4.32", "Ru 1.58 0.86 -2.23", "Ru 1.60 3.99 -4.32", "Ru 1.62 5.56 -2.28", "Ru -1.07 0.85 -2.28", "Ru 0.26 1.66 -4.31", "Ru 0.24 7.90 -2.27", "Ru -3.84 0.87 -2.28", "Ru 1.59 -3.81 -2.28", "Ru -1.09 -3.83 -2.27", "Ru 2.96 3.23 -2.27", "Ru -6.46 0.89 -2.27", "Ru 0.24 -6.12 -2.27"]}, "run_times": ["the ground state of a slab in VASP, in PBEsol and then RPBE and then r²SCAN (90 atoms): 1,629 s on 16 vCPUs (AMD EPYC).", "a core hole of a slab in VASP, in PBEsol and then RPBE and then r²SCAN, 11 runs (90 atoms): 1,358 to 2,617 s each on 16 vCPUs (AMD EPYC, Intel Xeon)."]}